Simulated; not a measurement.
{"formula": "BaPt2Bi2", "space_group": "I4/mmm", "property": "electric field gradients and quadrupole couplings", "method": {"name": "r²SCAN+rVV10", "program": "dft", "known_error": "These runs use's own PAW data, which differ from the ground state's."}, "notes": ["Spin–orbit coupling is left out, which can move the gradients at and beside Pt and Bi. In our tests it moved some heavy elements' by next to nothing, and Bi's in Bi₂Se₃ by over half.", "We haven't compared a gradient at Pt with measurement, so the known error doesn't cover it."], "caution": "Some of these results are doubtful; see the notes after them.", "values": {"sites": {"Ba": {"Vzz_1e21_V_per_m2": 5.91, "asymmetry": 0.0, "isotope": "137Ba", "quadrupole_coupling_size_MHz": 33.7, "highest_NQR_line_MHz": 16.9}, "Pt": {"Vzz_1e21_V_per_m2": -7.1, "asymmetry": 0.0}, "Bi": {"Vzz_1e21_V_per_m2": -29.8, "asymmetry": 0.0, "Vzz_axis": "along c", "isotope": "209Bi", "quadrupole_coupling_size_MHz": 304, "highest_NQR_line_MHz": 50.7}}}, "structure": {"cell": {"a": 4.962, "c": 10.601}, "sites": [["Ba", "2a", 0, 0, 0], ["Pt", "4e", 0, 0, 0.3731], ["Bi", "4d", 0, 0.5, 0.25]], "relaxed_in": "r²SCAN+rVV10", "starting_structure": "a calculated one from the Alexandria database"}, "ground_state": {"method": "r²SCAN+rVV10", "program": "dft", "energy_above_hull_meV_per_atom": 75, "magnetic_order": "none"}, "notes_on_the_results": {"notes": ["The gradients are for atoms at rest. Vzz is the tensor's principal value of largest size. A coupling is the size of eQVzz/h, for the isotope's tabulated quadrupole moment Q (Stone, IAEA, INDC(NDS)-0833, 2021, and for Bi arXiv:2503.19488).", "By Löwdin's projections in the DFT code, Bi's p orbital along the axis of Vzz holds 1.17 electrons, and the two across it 1.01 each on average. These counts move charge from anions to cations, so they compare only between sites with like neighbours, and to about 0.03 electron. In our tests an imbalance of under 0.2 electron followed the gradient poorly.", "The gradient at Pt is what is left of large parts that cancel.", "At Ba and Pt, a coarser mesh of k-points may change the gradient by up to a quarter, or by 0.04 × 10²¹ V/m² where it is small.", "The remaining notes are on the crystal's structure and ground state.", "The crystal lies 75 meV per atom above another structure of this formula, one built by analogy with a form of BaPd₂Bi₂, in space group P2_1/m.", "Spin–orbit coupling takes the ground state's density of states at the Fermi level from 0.45 to 0.56 per eV per atom."]}, "run_times": {"this_property": ["r²SCAN+rVV10 single point with electric field gradients (5 atoms, 3,200 k-points): 34 s on 4 vCPUs (Intel Xeon).", "r²SCAN+rVV10 single point with electric field gradients on a coarser k-mesh as a check (5 atoms, 1,600 k-points): 17 s on 4 vCPUs (Intel Xeon).", "r²SCAN+rVV10 single point (5 atoms, 800 k-points): 29 s on 4 vCPUs (Intel Xeon).", "Together these used 5.3 vCPU-minutes."]}}